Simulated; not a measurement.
{"formula": "MgMnSnF6", "space_group": "P312", "property": "band gap and magnetic moments under pressure", "method": {"name": "r²SCAN+U (U = 1.7 eV on Mn), from cells of slightly less and more volume with the shape and atoms relaxed, at 0 K", "program": "dft", "known_error": "In our tests of r²SCAN on nine mostly stiff crystals without moments, the gap's dE/d ln V was on average 1.0 eV from the measured one and its dE/dP 7 meV per GPa, though a soft crystal's error per GPa can be many times that, and those tests say nothing of a magnet's slopes."}, "notes": ["The slopes leave out spin–orbit coupling, which can change them.", "The remaining notes are on the crystal's structure and ground state.", "In our tests on five chlorides and bromides, the gap in r²SCAN with a U was up to 1.5 eV too narrow. We have tested no fluoride, whose gap may be several eV too narrow.", "r²SCAN+U can choose the wrong magnetic order, or give one to a crystal that really has none."], "caution": "Some of these results are doubtful; see the notes after them.", "values": {"gap_slope_with_pressure_meV_per_GPa": null, "gap_slope_with_log_volume_eV": null, "least_direct_gap_slope_with_log_volume_eV": null, "log_moment_slope_with_log_volume": 0.0, "hydrostatic_bulk_modulus_GPa": 67.4}, "structure": {"cell": {"a": 5.43, "c": 5.032}, "sites": [["Mg", "1a", 0, 0, 0], ["Mn", "1c", "1/3", "2/3", 0], ["Sn", "1f", "2/3", "1/3", 0.5], ["F", "6l", 0.0189, 0.3161, 0.7831]], "relaxed_in": "r²SCAN+U (U = 1.7 eV on Mn)", "starting_structure": "a calculated one from the Alexandria database"}, "ground_state": {"method": "r²SCAN+U", "program": "dft", "energy_above_hull_meV_per_atom": 70, "band_gap_eV": 3.55, "band_gap_with_spin_orbit_eV": 3.51, "magnetic_order": "ferromagnetic", "kind_of_order_is_decided_in_this_method": false}, "notes_on_the_results": {"notes": ["With 2% less and more volume (steps of 0.02 in ln V), and the shape and atoms relaxed, in the same magnetic order, the pressure changes by +1.39 and −1.31 GPa, which is a bulk modulus of 67.4 GPa. Each 1% of volume changes a by 0.14% and c by 0.72%.", "The r²SCAN+U gap changes by −67 meV when squeezed and by +57 meV when stretched. Those make no single slope. The squeezed side alone gives a dE/d ln V of 3.37 eV and the stretched side 2.85, and neither counts as a result.", "The least direct gap changes by −30 meV when squeezed and by +20 meV when stretched. Those make no single slope. The squeezed side alone gives a dE/d ln V of 1.48 eV and the stretched side 1.00, and neither counts as a result.", "The integral of the spin density's size, which is 0.56 μB per atom, changes by 0.00% when squeezed and by 0.00% when stretched, so d ln m/d ln V is 0.00. The net moment doesn't change.", "The remaining notes are on the crystal's structure and ground state.", "The magnetic order is undecided, since the lowest states are too close to rank with confidence.", "The gap depends on the order: in r²SCAN+U and on the same k-points, another state, with opposed spins and no net moment, has a gap that is 0.28 eV wider."]}, "run_times": {"this_property": ["r²SCAN+U relaxation in a fixed cell, 7 runs (9 atoms, 392 k-points, spin-polarised): from 10 s (1 step) to 17 s (4 steps) on 16 vCPUs (AMD EPYC), summing to 90 s.", "r²SCAN+U single point with band energies (9 atoms, 392 k-points, bands at 41 k-points, spin-polarised): 23 s on 4 vCPUs (AMD EPYC).", "r²SCAN+U single point with band energies, 2 runs (9 atoms, 392 k-points, bands at 41 k-points, spin-polarised): 9 to 11 s each on 16 vCPUs (AMD EPYC).", "Together these used 31 vCPU-minutes."]}}